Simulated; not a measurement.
{"formula": "IrF3", "space_group": "Fd-3m", "property": "band gap", "method": {"name": "HSE06, without phonons or spin–orbit coupling, but for the values that name the coupling", "program": "dft", "known_error": "We have no test on such crystals, and in our tests on nine compounds of Pd, Pt or Ir without moments, none an oxide, fluoride or chloride, HSE06 missed the measured gap by 0.3 eV on average, either way."}, "notes": ["If this gap lies between the filled and the empty d levels of Ir, excitations within that shell can absorb light far below it.", "The change that spin–orbit coupling makes to the gap is from HSE06 made self-consistent with it."], "values": {"band_gap_eV": 3.49, "gap_type": "indirect, but nearly direct", "valence_top_at": "L", "conduction_bottom_at": "Γ", "least_direct_gap_eV": 3.51, "least_direct_gap_at": "Γ", "band_gap_with_spin_orbit_eV": 3.11, "gap_type_with_spin_orbit": "direct, or nearly so", "least_direct_gap_with_spin_orbit_eV": 3.11}, "structure": {"origin_choice": 2, "cell": {"a": 10.303}, "sites": [["Ir", "16c", 0, 0, 0], ["F", "48f", 0.3316, 0.125, 0.125]], "relaxed_in": "r²SCAN", "starting_structure": "a calculated one from the Open Quantum Materials Database"}, "ground_state": {"method": "r²SCAN", "program": "dft", "energy_above_hull_meV_per_atom": 26, "band_gap_eV": 1.89, "band_gap_with_spin_orbit_eV": 1.57, "magnetic_order": "none"}, "notes_on_the_results": {"notes": ["The remaining notes are on the crystal's structure and ground state.", "The crystal lies 26 meV per atom above another structure of this formula, a measured one (COD 2310601) in space group R-3c."]}, "run_times": {"this_property": ["HSE06 single point (16 atoms, 4×4×4 k-mesh): 14 s on 16 vCPUs (AMD EPYC).", "HSE06 single point with band energies (16 atoms, 16 k-points, bands at 1 k-point): 10 s on 16 vCPUs (AMD EPYC).", "HSE06+SOC single point with band energies (16 atoms, 16 k-points, bands at 1 k-point): 62 s on 16 vCPUs (AMD EPYC).", "Together these used 23 vCPU-minutes."]}}